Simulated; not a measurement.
{"film": "amorphous In–Ga–Zn oxide (In:Ga:Zn = 3:2:1)", "defect": "a doubly ionised oxygen vacancy", "series": "Oxygen vacancies in whole cells of amorphous In–Ga–Zn oxides, from film to film", "method": "Plane-wave PAW DFT in our DFT code, at the one k-point (¼, ¼, ¼) and at the film's own fixed lattice. r²SCAN found the structures, with the middle of a smooth cutoff at 330 eV in the searches and then at 540 eV. HSE06, DD-PBE0 and HISS are single points at those structures, at 510 eV. DD-PBE0 has 1/ε∞ = 0.267 of exact exchange, by the film's calculated ε∞, and HISS is a double range-separated hybrid. An even number of electrons was relaxed without spin, and then tested for a lower magnetic state in r²SCAN, but not in the hybrids. \"HSE06, relaxed\" has each structure converged again in HSE06. The search alone was at the k-point (½, ½, ½). A site is named by the metals about its O in the perfect film. A vacancy's site is the O's place that is left over when all O are matched to those by the least movement. The vacancy was relaxed at every O, and again with each near O halfway into it. Further starts came from a learned potential, which relaxed nine hard shakes at every O, and annealed the 16 lowest sites for 16 ps at up to 900 K. The neutral vacancy was relaxed at every O and about the lowest ionised forms, with metals drawn together, but had no anneal of its own, which may raise the level. A neutral form counts only if it keeps its electrons, though one that gives them to the conduction band may lie lower. A minimum or a hop wasn't kept if its atoms that move over 0.5 Å (16 or more, for a neutral form) form a chain across the cell, and so join their own images. A glass can relax for good when it's disturbed. So at low or limiting minima the defect was undone and the film relaxed, and any gain of over 0.05 eV was added back there, and at each minimum that is nearer to that film than to the first. That test can miss a gain, so a low site may still owe some of its depth to one. It can also find a gain that a form hadn't taken, which puts that form too high. A vacancy's O was put back in its own place and in other holes, 24 of them for the lowest sites. A minimum's chain across the cell was counted from the first film. But once the search had ended, up to two refused minima of charge +2 were tested further, if they lay over 0.05 eV under the lowest and had no chain as counted from a film that had relaxed for good. Each was kept if it stayed that low after more tests for a gain, and also after allowing for its change against plain vacancies in a cell four times as large. A gain that those tests found was also added back at any kept minimum that is nearer to its film than to every earlier one. The table's energies are r²SCAN single points at 540 eV on the search's structures. An O's lowest minimum may also be one that the search for hops came upon, and the low sites were searched hardest. The cell's lowest were relaxed again at 540 eV. A linear fit of ours, of the hybrids' energies to interatomic distances, then picked any further minima of charge +2 that a hybrid might put under the lowest, and up to three of those were converged too. One was passed over if it lay in another relaxed film, or if its own or a neighbour's undoing showed a gain in r²SCAN, or by that fit one of over half its depth in a hybrid. No value is the fit's. A formation energy has the Fermi level at the same method's conduction edge, with the atoms at rest, counts O from ½O₂ and H from ½H₂, and has Kumagai and Oba's correction for a charge's images, as the mean over the cell's converged structures at that charge. The level is the Fermi level at which the lowest forms that were found at the two charges tie, wherever they lie in the cell. It's counted from that edge, so one in the gap is negative. Lengths, charges and harmonic wavenumbers are r²SCAN's. In, Ga and Zn count as bonded to O within 2.65, 2.35 and 2.5 Å, and to H within 2.45, 2.2 and 2.25. A bond to O is broken or made if it passes that by 0.15 Å on both sides.", "film's_making": "The film is modelled by 8 cubic, periodic and stoichiometric cells of 174 atoms, with no surface and no hydrogen of their own. A learned potential cooled each from a melt, at 10 K/ps from 1,900 to 700 K, at no pressure. r²SCAN relaxed the cells to zero pressure, though a cube keeps a shear stress of about 1 GPa, and aged them: it put a vacancy (neutral, and +2) or a proton at each O, or a hydride beside each metal atom, relaxed, undid that and relaxed again, and kept any form that was over 0.04 eV lower with no O–O or metal–metal bond. A wider search can still find lower ones. A sputtered or ALD film isn't made so, and its structure may differ.", "known_errors": "In six cells of different compositions, r²SCAN's search for the ionised vacancy went on with more starts at every O, about 65% more hops and a longer anneal at 1,000 K, which lowered the lowest site in two, by 0.05 and 0.15 eV (2 and 10% of the long-range barrier). None of those cells was of lowered density. A minimum that is nearer to several relaxed films than to the first takes the greatest of their gains, which may be too much. At the search's own sites every method takes r²SCAN's gain, which the lowest has in about a third of the cells. Some of a site's depth in a hybrid may be a gain of the film's that r²SCAN lacks. The remaining tests were of defects at single sites in such films. Forms in five compositions were relaxed again in cells eight times as large, in r²SCAN at the lower cutoff and with no new search. Some bare vacancies then gave their electrons to the band, and fell by 0.4 to 1.5 eV (30% of r²SCAN's gap or more), so the small cell can hold forms that a film wouldn't. They were all three neutral ones whose filled level lay within 0.3 eV of the conduction edge, three of 13 from there to 0.7, and seven of nine at +1 within 0.6, but none of 13 deeper forms. With electrons kept at the defect, 39 levels moved by 0.05 eV (root mean square; 4% of that gap), and 81 formation energies by 0.06, but 20 others, in which more than five atoms move over 0.5 Å, by 0.18 (15%). At the same structures, 16 r²SCAN levels differed in VASP by 0.04 eV, and 40 formation energies by 0.07 (root mean squares; 3 and 5% of the gap). From each method's conduction edge, 29 levels lay on average 0.57 eV higher in r²SCAN than in the RPA with G₀W₀'s edge, and 0.40 higher in HSE06 (19 and 14% of G₀W₀'s gap). DD-PBE0's and HISS's differed from the RPA's by 2 and 5% of it (root mean squares), though their gaps are 17% wider.", "lab_check": "We found no measured thermodynamic level or formation energy of this defect in an amorphous film, so those and their trends with composition are unchecked. In crystalline ZnO, each method makes the vacancy deep, with no stable +1 charge, as is observed. Its filled level's depth there was 32% (1.0 eV) less than its absorption peak's energy in HSE06, which misses our bar of 0.8 eV, and 9 to 11% less in DD-PBE0 and HISS. With no bar set, 53 neutral vacancies' filled levels in amorphous InGaZnO₄ were compared with the mean optical depths of states in two sorts of transistor, which were put down to vacancies only by comparison with DFT. On average HSE06's were 17 and 31% too shallow, DD-PBE0's 36 and 13% too deep, and HISS's within 15%. HSE06's gap of amorphous InGaZnO₄ is 21% under measured ones, and DD-PBE0's and HISS's are 8 to 9% over.", "cell": {"name": "cell 6", "atoms": "In36 Ga24 Zn12 O102", "side_Å": 13.09, "film's_density_g/cm³": 6.15, "defects_per_cm³": "4e+20"}, "table_in_r²SCAN": {"columns": "the O that was taken out and its metals; after a plain relaxation, the O whose place is vacant, the furthest move of an atom in Å and the energy; and the energy of the lowest minimum that was found with the first O's place vacant. Energies are in eV, over the table's lowest.", "rows": ["72 In2Ga 72 0.9 2.51 2.24", "73 InGa2 73 1.0 0.98 0.96", "74 In4 74 0.5 0.92 0.82", "75 InGaZn 75 2.0 0.18 0.18", "76 In2Ga 76 1.0 2.03 2.03", "77 Ga2Zn 77 1.0 2.40 0.84", "78 In4 79 2.0 1.29 1.99", "79 In3Zn 79 0.9 1.28 1.28", "80 In3Zn 80 1.2 2.20 2.20", "81 In2Ga 81 1.4 2.41 2.41", "82 In2Ga 82 0.9 0.57 0.51", "83 In3Ga 133 2.2 1.38 none", "84 InGa2Zn 75 2.0 0.18 none", "85 In3 85 0.8 1.96 1.92", "86 In3Zn2 86 0.6 1.60 1.60", "87 In3Zn 87 0.7 1.48 1.48", "88 In2Ga 88 1.1 1.15 0.88", "89 In2Ga 89 1.1 2.33 2.20", "90 In4 90 0.7 2.18 1.82", "91 In2Ga 91 0.9 2.36 2.36", "92 In2Zn 92 0.7 0.50 0.45", "93 InGaZn 93 1.2 2.32 2.32", "94 In3 94 0.9 1.66 1.66", "95 In2GaZn 95 0.6 2.46 1.65", "96 In3Zn 96 1.1 0.94 0.83", "97 InGa2 97 1.2 2.39 1.92", "98 In4 98 0.7 1.75 1.75", "99 In2Ga 159 2.0 0.75 none", "100 In3Ga 100 0.9 2.95 2.95", "101 In2GaZn 101 1.0 2.19 2.16", "102 Ga3 102 1.0 3.07 2.21", "103 In4 103 0.7 2.24 2.24", "104 In2Ga 104 1.2 2.44 1.28", "105 Ga3 105 1.1 2.35 2.35", "106 In2Ga2 106 1.1 1.19 1.19", "107 InGa2 107 0.8 2.68 2.68", "108 InGa2 108 1.0 1.88 1.54", "110 In2Ga 116 2.3 0.90 1.82", "111 In2Ga2 111 0.9 1.05 1.00", "112 In3 112 0.6 2.15 1.96", "113 Ga2Zn 113 1.3 2.43 2.44", "114 InGaZn 114 0.9 1.14 0.49", "115 In2Ga2 115 0.7 1.68 1.68", "116 InGaZn 116 0.7 0.90 0.78", "117 InGaZn 117 0.7 3.65 3.65", "118 GaZn3 118 0.9 1.15 1.15", "119 In2Ga 119 0.5 3.60 3.06", "120 In3 92 2.3 0.53 1.07", "121 InGaZn 139 1.8 1.42 none", "122 InGa2 122 0.9 2.25 1.23", "123 InGa2 169 1.7 0.93 0.96", "124 In3Zn 74 2.8 0.92 none", "125 In3Zn 125 0.6 2.22 2.01", "126 In2Ga2 126 1.4 0.36 0.36", "127 InGa2Zn 127 1.0 1.81 0.78", "128 In2Ga 128 1.6 1.54 1.54", "129 InGa2 123 1.6 1.34 1.61", "130 In2Ga 130 0.8 1.55 1.44", "131 In3Zn 131 0.5 0.67 0.67", "132 In4 132 0.6 2.00 2.00", "133 In3Ga 133 0.9 1.38 1.33", "134 GaZn2 134 0.7 2.66 2.04", "135 In3Zn 135 1.0 0.94 0.36", "136 In3 136 0.4 1.70 1.57", "137 InGa2 137 1.2 1.82 1.43", "138 In3Zn 138 1.4 2.48 2.48", "139 In3Ga 139 1.2 1.15 1.13", "141 InGa2 141 1.0 3.78 3.46", "142 Ga3 142 0.8 2.04 2.04", "143 InGaZn 160 2.4 1.08 0.90", "144 GaZn3 144 0.6 2.97 1.57", "145 In3 92 2.2 0.53 none", "146 In3Zn 146 0.9 1.10 1.08", "147 In2GaZn 147 0.8 1.54 1.51", "148 InGa2 148 1.2 1.11 0.94", "149 Ga2Zn2 165 2.2 0.75 1.96", "150 InGaZn 150 0.8 1.69 1.69", "151 In3Ga 151 0.8 1.51 1.35", "152 In2GaZn 152 1.0 1.32 0.24", "153 In2Zn2 153 0.7 0.83 0.79", "154 InGa2 154 0.9 2.35 2.06", "155 InGaZn 155 0.8 1.89 1.89", "156 InGaZn2 130 2.0 1.52 2.13", "157 InGaZn 157 0.7 2.58 2.58", "158 InGaZn2 158 0.9 2.05 1.20", "159 In3Ga 159 1.2 0.72 0.00", "160 In3Zn 160 0.8 1.08 1.08", "161 In2Ga 85 1.9 2.02 none", "162 In3Zn 96 1.9 1.64 1.96", "163 In3Ga 163 1.1 1.82 1.72", "164 In2GaZn 164 1.5 2.06 1.81", "165 In2GaZn2 165 0.8 0.75 0.68", "166 In2Ga 166 0.6 2.20 1.84", "167 In3 167 0.7 1.13 1.13", "168 InGa2 168 0.8 0.91 0.85", "169 In2Ga 169 0.9 1.11 0.67", "170 In2Ga 170 0.8 1.50 1.50", "171 In2GaZn 171 1.1 1.31 0.69", "172 InGa2 172 1.4 2.27 2.26", "173 In2Ga2 173 0.9 1.12 1.12"], "after_a_plain_relaxation": {"mean_eV": 1.66, "standard_deviation_eV": 0.75, "mean_by_metals_eV": {"In2Ga2": "1.08 at 5 sites", "In3": "1.38 at 7 sites", "In3Zn": "1.41 at 12 sites", "In3Ga": "1.56 at 7 sites", "InGaZn": "1.68 at 10 sites", "In4": "1.73 at 6 sites", "In2GaZn": "1.81 at 6 sites", "In2Ga": "1.82 at 18 sites", "InGa2": "1.90 at 13 sites", "Ga3": "2.49 at 3 sites"}}}, "O_whose_plain_relaxation_failed_or_spanned_the_cell": {"In2Ga": 1}, "cell's_gap_eV": {"r²SCAN": 1.32, "HSE06": 2.42, "DD-PBE0": 3.28, "HISS": 3.38, "HSE06, relaxed": 2.48}, "lowest_at_charge_+2": [{"site": "O 159 (In3Ga)", "film's_change": {"furthest_move": "O by 1.45 Å", "move_over_0.5_Å": "18 O, 6 Zn, 5 In and 3 Ga", "bonds_broken": "4 In–O, 4 Ga–O and 8 Zn–O", "bonds_made": "8 In–O, 2 Ga–O and 8 Zn–O"}, "atoms_within_3.5_Å_xyz": "O -0.60 0.45 -1.38; In 1.11 -1.27 -0.75; O 1.99 0.33 0.12; O -1.55 0.45 1.55; O 0.26 -2.09 1.11; Ga -0.35 -0.81 2.26; In -1.66 1.89 -0.18; In -2.17 -1.05 -1.33; Zn 1.66 2.26 -0.11; O -0.48 -2.20 -1.87; O -0.01 3.00 0.34; O 1.57 -0.76 -2.79; In 0.44 1.07 -3.10; O 0.56 0.42 3.31; O -2.76 -1.98 0.49; O -3.32 0.66 -0.63", "formation_energy_eV": {"r²SCAN": 1.57}, "notes": ["The site and the change that are given are counted from the first film, by which this form spans the cell. It lies nearer to a film that has itself relaxed, in which it's the vacancy of an O on InGaZn2, 3.7 Å from that site, and moves 3 atoms by over 0.5 Å. It was kept after the search had ended, so no hop from it or neutral form about it was tried, and the barrier and D take the search's way across, which wasn't sought in its own film.", "In r²SCAN at the search's settings it lies 0.17 eV (11% of the long-range barrier) under the lowest site that the search kept. Relaxed again in a cell four times as large, where its form may change, it falls by 0.08 eV (6%) against plain vacancies, which isn't included.", "Its own film has gained 0.14 eV in the search's r²SCAN, and at the higher cutoffs 0.16 eV in r²SCAN, −0.05 eV in HSE06, −0.09 eV in DD-PBE0 and −0.31 eV in HISS. Each method had its own gain added back, with HSE06's for relaxed HSE06. A further 0.39 eV was added in every method, for a lower film that its own or another minimum's test found. For D that gain is a free energy, with both films' vibrations, and is never under zero. The search's own sites lack those corrections, so their shares of the time don't quite compare, and for D at the edge the neutral form has the vibrations of the lowest of them."]}, {"site": "O 75 (InGaZn)", "its_metals_in_the_perfect_film_(and_how_many_O_each_has)": "Ga at 1.91 Å (6 O), Zn at 1.93 Å (4 O), In at 2.22 Å (6 O)", "film's_change": {"furthest_move": "Zn by 1.96 Å", "move_over_0.5_Å": "1 Zn, 3 O and 1 Ga", "bonds_broken": "1 In–O, 2 Ga–O and 1 Zn–O", "bonds_made": "2 In–O and 4 Zn–O"}, "atoms_within_3.5_Å_xyz": "O 1.28 -0.07 -0.96; Ga 1.15 1.67 -0.40; O -0.65 2.26 -0.34; In -2.02 0.70 -1.26; Zn 0.79 -0.57 -2.78; O -2.89 0.33 0.67; Zn -0.98 2.30 1.69; In 2.80 -1.23 -0.16; O -0.03 1.01 2.92; O -0.89 0.43 -2.99; O 1.46 -2.87 -0.04; O 2.00 2.25 1.15; O -1.64 -2.79 -0.08; Ga -0.08 -3.17 -0.97; O 2.78 -0.69 1.85", "formation_energy_eV": {"HSE06": 1.87, "DD-PBE0": 2.63, "HISS": 2.82, "HSE06, relaxed": 2.01}}], "lowest_at_charge_0,_from_222_starts": [{"site": "O 82 (In2Ga)", "trapped_electrons": {"of_the_highest_filled_level": "Ga with 3 O has 20% (and gains 0.60 e), In with 4 O has 18% (and gains 0.57 e)", "closest_of_those_metals": "Ga–In at 2.70 Å, against 3.41 in the perfect film"}, "film's_change": {"furthest_move": "O by 0.70 Å", "move_over_0.5_Å": "1 O", "bonds_broken": "1 Zn–O", "bonds_made": "1 In–O"}, "formation_energy_eV": {"r²SCAN": 2.74, "HSE06": 2.56, "DD-PBE0": 2.6, "HISS": 2.96, "HSE06, relaxed": 2.56}}, {"site": "O 84 (InGa2Zn)", "trapped_electrons": {"of_the_highest_filled_level": "In with 4 O has 24% (and gains 0.72 e), Zn with 3 O has 19% (and gains 0.36 e)", "closest_of_those_metals": "In–Zn at 2.62 Å, against 3.30 in the perfect film"}, "film's_change": {"furthest_move": "In by 0.45 Å", "bonds_made": "2 In–O"}, "atoms_within_3.5_Å_xyz": "In 0.44 -1.32 0.99; Zn -1.22 -0.87 -0.98; Ga -1.47 1.39 1.01; O -0.15 2.25 0.04; Ga 1.63 1.77 0.19; O 2.07 0.51 1.47; O -2.45 0.66 -0.70; O -2.25 -0.17 1.74; O -0.87 -0.14 -2.85; O 2.15 1.43 -1.54; O 2.39 -2.13 0.65; O -0.42 1.87 2.70; In 0.82 1.07 -3.06; O 0.46 -0.98 3.18", "formation_energy_eV": {"r²SCAN": 2.92, "HSE06": 2.73, "DD-PBE0": 2.77, "HISS": 3.11, "HSE06, relaxed": 2.75}}], "level_(+2/0)_from_the_conduction_edge_eV": {"r²SCAN": 0.59, "HSE06": 0.48, "DD-PBE0": 0.13, "HISS": 0.3, "HSE06, relaxed": 0.41}, "methods_agree_on_its_sign": true, "notes": ["The defect was undone at 55 minima of charge +2, and gains of up to 0.54 eV were added back at 23 of all 537."], "run_times": ["rough r²SCAN relaxations of a search, in our DFT code, 124 runs (173 atoms): 114 to 2,390 s each on 4 vCPUs (AMD EPYC, Intel Xeon).", "relaxations with a learned potential, and not DFT, 2 runs (173 atoms): 86 to 96 s each on one shared H100.", "anneals by molecular dynamics, and relaxations with a learned potential, and not DFT, 2 runs (173 atoms): 420 to 421 s each on one shared H100.", "r²SCAN single points at the search's sites, with the search for lower states, in our DFT code, 8 runs (173 atoms): 10 to 133 s each on one H100.", "r²SCAN relaxation and single point, in our DFT code, 12 runs (173 to 174 atoms): 262 to 432 s each on 8 vCPUs (AMD EPYC, Intel Xeon).", "single points in HSE06, DD-PBE0, HISS, with the search for lower states, in our DFT code, 24 runs (173 to 174 atoms): 39 to 80 s each on one H100.", "HSE06 relaxation and single point, in our DFT code, 10 runs (173 atoms): 24 to 37 s each on one H100.", "single points in HSE06, DD-PBE0, HISS, with the search for lower states, in our DFT code (174 atoms): 38 s on one H200.", "HSE06 relaxation and single point, in our DFT code (174 atoms): 22 s on one H200.", "rough r²SCAN relaxations of a search, in our DFT code (174 atoms): 59 s on 8 vCPUs (AMD EPYC).", "single points in r²SCAN, HSE06, DD-PBE0, HISS, with the search for lower states, in our DFT code (174 atoms): 124 s on one H200.", "single points in HSE06, with the search for lower states, in our DFT code (174 atoms): 36 s on one H200.", "the whole cell's rough r²SCAN force constants, by finite differences, in our DFT code, 23 runs (173 to 174 atoms): 141 to 215 s each on one H100.", "r²SCAN saddle search and single point, in our DFT code, 13 runs (173 atoms): 280 to 811 s each on 8 vCPUs (AMD EPYC, Intel Xeon).", "HSE06 saddle search and single point, in our DFT code, 13 runs (173 atoms): 33 to 74 s each on one H100.", "the molecule O₂ in each method, in our DFT code (2 atoms): 291 s on 8 vCPUs (AMD EPYC)."]}